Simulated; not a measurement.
{"title": "On InF₃(01-12), one In atom takes 3 hfac in exchange for the surface's halide", "sort": "ligand exchange", "process": "A model of a step in thermal atomic layer etching. Materials and reagents are varied systematically, so this pair needn't be a known or workable etch.", "surface": "InF₃(01-12). The reacting atom is one of the top In atoms, chosen for its low coordination. It starts with 6 F as neighbours, of which no F is terminal.", "notation": "Each energy is that of its equation's right side less the left, so it's negative where energy is released. What isn't in square brackets is a gas. hfac is hexafluoroacetylacetonate.", "series": [{"series": "On fluorides and fluorinated surfaces, a metal atom takes 3 hfac in exchange for the surface's halide", "what_changes": "the surface", "here": "InF₃(01-12)"}, {"series": "On InF₃(01-12), one In atom takes 3 of an anionic ligand in exchange for the surface's halide", "what_changes": "the ligand", "here": "hfac"}, {"series": "On InF₃(01-12), one In atom takes one hfac after another", "what_changes": "their number", "here": 3}, {"series": "On fluorides and fluorinated surfaces, a metal atom takes as many hfac as its valence", "what_changes": "the surface", "here": "InF₃(01-12)"}], "method": {"slab": "The slab was cut from the crystal, at r²SCAN+rVV10's lattice, as a stoichiometric and nonpolar one whose ending the learned potential PET-MAD chose. Both its sides were relaxed in r²SCAN+rVV10 before its lowest atoms were held. As it relaxed, the face rebuilt itself, so that its top octahedra share edges in pairs, and none has a terminal F. For this record DFT relaxed all but the 24 held atoms of the slab's 96 (In₂₄F₇₂), in a periodic cell of 11.46 by 11.74 Å at 61° (1.17 nm²) that is 30 Å high.", "dft": "Plane-wave PAW DFT in our DFT code, with a cutoff of 570 eV (around which the plane waves fade out), the Γ point alone, Gaussian smearing of 0.02 eV and a dipole correction. Each gas is one molecule in a box, at the same cutoff. Structures were converged on r²SCAN+rVV10's own forces, to 0.03 eV/Å unless a doubt says otherwise, by our optimiser, in which a learned potential only chooses the next point. Each energy is then a single point with a search for lower electronic states, magnetic ones included. The values in HSE06-D3(BJ), rev-vdW-DF2, RPBE and ωB97M-V are such single points on r²SCAN+rVV10's structures, and not those methods' own minima or saddles. RPBE has no dispersion term, so can put a state that dispersion binds, as it does a large adsorbed molecule, far too high.", "search": "Each changed surface was searched with the potential PET-MAD-S 1.6, learned from r²SCAN without spin, with D3(BJ) added, in 432 to 960 relaxations from random starts, short hot dynamics, ligands placed anew and hops of anions. Only forms in which every ligand is whole and bonded to the reacting atom, and no other metal atom has moved by over 1.6 Å, were counted. Those counts include a deeper search, from new starts and with more moves of anions, for the surface with 2 hfac on its In atom and 2 F fewer, the surface with 3 hfac on its In atom and 3 F fewer and the surface without its In atom and 3 F. The vacancy was also searched without the limit on moves, which found nothing over 0.1 eV below the given form. More starts were then made from these states' forms and their relatives' (with other ligands, or more or fewer, on this slab or a like one), and most were first relaxed and ranked with a second learned potential. Such a start led DFT to the given form of [the surface with 2 hfac on its In atom and 2 F fewer] and [the surface without its In atom and 3 F]. This record's counts and times leave out that ranking, and the starts that weren't kept. Molecules' shapes and spins were searched with the learned potential OrbMol-v2. DFT relaxed the lowest one or few of each, and its own lowest is given. A lower form may exist.", "crystal": "The bulk crystal is InF₃ in the space group R-3c, relaxed in r²SCAN+rVV10, with a 5×5×5 mesh of k-points."}, "known_errors": ["This sort missed our check against the temperatures at which chlorosilanes and TiCl₄ begin to etch fluoride powders, which tests only an order. Over 17 cases, the energy of an atom's whole removal from one flat face in r²SCAN+rVV10 put 28 of 38 like pairs (74%) in the measured order, where the mark was 75% and chance gives 50%. Those cases rest on seven slabs, and no other ligand or sort of surface was tested.", "A search with twice the effort and another seed led DFT to a form of one of the changed surfaces over 0.1 eV lower in 11 of 46 repeated cases (by up to 1.33 eV). Those repeats were made without any deeper search. On halides, slabs with 1.5 to 2.1 times the atoms changed 12 cases' energies by 0.076 eV on average (2.1% of their mean size), and by at most 0.22. VASP, on the same structures and where it found the same total moments, changed 26 cases' energies by 0.035 eV on average (1.3% of their mean size), and by at most 0.18. A finer k-mesh changed 24 cases' energies by 0.007 eV on average (0.2% of their mean size), and by at most 0.08.", "With two or more ligands on the atom, one search alone can miss a far lower form. ", "Molecules and crystals passed our check of the changes between like cases, against measured or tabulated enthalpies, which include the vibrations that these energies lack. r²SCAN+rVV10's mean errors, with their shares of the enthalpies' mean size, were 0.17 eV (5%) for 19 sublimations of halides, 0.10 eV (9%) for 13 gaseous dimers and adducts, 0.31 eV (33%) for 9 gas reactions that each exchange two to four F for Cl (half of it from InF₃ alone) and 0.33 eV (35%) for 4 reactions that form gaseous acetylacetonates. In the first two groups its values mostly lie above the enthalpies. On r²SCAN+rVV10's structures the four shares were 4, 8, 50 and 52% in HSE06-D3(BJ); 11, 10, 39 and 46% in rev-vdW-DF2; 43, 42, 41 and 53% in RPBE; 4, 5, 35 and 24% in ωB97M-V.", "Energies are electronic ones, extrapolated to no smearing, with no zero-point, thermal or entropy terms and no spin–orbit coupling. They hold for this slab and coverage, and the slab's size wasn't varied for this case.", "These are differences between minima. No barrier was calculated, nor any decomposition of the ligands, and each gas is the one written molecule, though some would condense or form larger ones."], "doubts": ["Some of these results are doubtful; see the notes after them."], "values": [{"quantity": "energy to take up the last ligand from its acid", "definition": "[the surface with 2 hfac on its In atom and 2 F fewer] + Hhfac → [the surface with 3 hfac on its In atom and 3 F fewer] + HF", "eV": {"r²SCAN+rVV10": 0.35, "HSE06-D3(BJ)": 0.88, "rev-vdW-DF2": 0.61, "RPBE": 1.95, "ωB97M-V": 0.32}, "agreement": "The 4 methods with dispersion agree on the sign, and span 0.56 eV, or 160% of r²SCAN+rVV10's value. RPBE, without dispersion, has the same sign as r²SCAN+rVV10."}, {"quantity": "energy for the atom to leave with its ligands", "definition": "[the surface with 3 hfac on its In atom and 3 F fewer] → [the surface without its In atom and 3 F] + In(hfac)₃", "eV": {"r²SCAN+rVV10": 2.68, "HSE06-D3(BJ)": 1.51, "rev-vdW-DF2": 1.5, "RPBE": -2.48, "ωB97M-V": 2.53}, "agreement": "The 4 methods with dispersion agree on the sign, and span 1.18 eV, or 44% of r²SCAN+rVV10's value. RPBE, without dispersion, has the opposite sign to r²SCAN+rVV10."}, {"quantity": "energy for the atom to leave as its plain halide", "definition": "[the starting surface] → [the surface without its In atom and 3 F] + InF₃", "eV": {"r²SCAN+rVV10": 4.86, "HSE06-D3(BJ)": 4.41, "rev-vdW-DF2": 3.85, "RPBE": 2.49, "ωB97M-V": 4.68}, "agreement": "The 4 methods with dispersion agree on the sign, and span 1.01 eV, or 21% of r²SCAN+rVV10's value. RPBE, without dispersion, has the same sign as r²SCAN+rVV10."}, {"quantity": "energy of the whole removal from this site", "definition": "[the starting surface] + 3 Hhfac → [the surface without its In atom and 3 F] + In(hfac)₃ + 3 HF", "eV": {"r²SCAN+rVV10": 2.81, "HSE06-D3(BJ)": 2.5, "rev-vdW-DF2": 2.26, "RPBE": 1.61, "ωB97M-V": 2.61}, "agreement": "The 4 methods with dispersion agree on the sign, and span 0.55 eV, or 20% of r²SCAN+rVV10's value. RPBE, without dispersion, has the same sign as r²SCAN+rVV10."}, {"quantity": "energy of the whole removal from the bulk crystal", "definition": "[one In atom's share of the bulk crystal] + 3 Hhfac → In(hfac)₃ + 3 HF", "eV": {"r²SCAN+rVV10": 1.62, "HSE06-D3(BJ)": 1.42, "rev-vdW-DF2": 1.35, "RPBE": 1.07, "ωB97M-V": 1.45}, "agreement": "The 4 methods with dispersion agree on the sign, and span 0.27 eV, or 17% of r²SCAN+rVV10's value. RPBE, without dispersion, has the same sign as r²SCAN+rVV10."}], "notes": ["In the search for the surface with 2 hfac on its In atom and 2 F fewer, the learned potential met a form 1.04 eV below the given one, in which a ligand was no longer bonded to the reacting atom, and which DFT didn't calculate. That form was passed over, so the state may be metastable.", "With 2 hfac, 1 of the surface's own F has gone to a new site, and that state's energy includes this, on which the methods can differ much.", "In the search for the surface with 3 hfac on its In atom and 3 F fewer, the learned potential met a form 0.43 eV below its own lowest, in which a ligand was no longer bonded to the reacting atom, and which DFT didn't calculate. That form was passed over, so the state may be metastable.", "With 3 hfac, the In atom has moved 5.3 Å from its site, and is already partly removed."], "states": {"about": "All of these are r²SCAN+rVV10's, unless a key names another method. An atom's number is its place in the cell, and a bonded neighbour is any atom within about 1.3 times the sum of the covalent radii. A slab's gap and edges are those of the whole thin slab at its k-points, surface states and underside included, so they aren't the material's own. Where a molecule has no bound empty level, its LUMO is a state of its box. The dipole is the whole cell's, and is positive where its positive end is on top. Numbers differ from state to state. Positions are those of the reacting atom, its ligands and their bonded neighbours, or of the atoms around a vacancy, with the vacuum along +z.", "each": [{"state": "the starting surface", "formula": "In₂₄F₇₂", "bonded_neighbours_Å": {"In22": "F41 2.08, F42 2.08, F74 2.09, F86 2.09, F88 2.10, F91 2.13"}, "bonds_that_tie_it_to_the_surface_Å": {"In22": [2.08, 2.08, 2.09, 2.09, 2.1, 2.13]}, "bader_charges_e": {"In22": 2.23}, "gap_eV": {"r²SCAN+rVV10": 4.75, "HSE06-D3(BJ)": 6.19}, "band_edges_from_the_vacuum_eV": {"r²SCAN+rVV10": {"highest_filled": -9.62, "lowest_empty": -4.87}, "HSE06-D3(BJ)": {"highest_filled": -10.73, "lowest_empty": -4.55}}, "dipole_e_Å": -0.01, "positions_Å": "In22 2.01 -0.08 14.93; F41 0.46 1.10 15.64; F42 1.37 0.62 13.08; F74 3.32 1.38 15.64; F86 3.42 -1.03 13.72; F88 0.45 -1.48 14.90; F91 3.22 -1.28 16.20"}, {"state": "the surface with 2 hfac on its In atom and 2 F fewer", "formula": "In₂₄C₁₀H₂O₄F₈₂", "other_starts_relaxed_by_dft_lie_higher_by_eV": [0.19, 0.19, 0.41, 0.47], "bonded_neighbours_Å": {"In22": "F41 2.07, F73 2.07, F87 2.08, F85 2.08, O121 2.16, O95 2.32"}, "bonds_that_tie_it_to_the_surface_Å": {"In22": [2.07, 2.07, 2.08, 2.08]}, "ligands'_bonds_to_metal_atoms_Å": ["hfac: O95–In21 2.36, O95–In22 2.32, O107–In21 2.12", "hfac: O109–In24 2.10, O121–In22 2.16"], "rise_from_its_starting_place_Å": 0.16, "bader_charges_e": {"In22": 2.21, "O95": -1.23, "O107": -1.17, "O109": -1.22, "O121": -1.21, "sum over the ligands": -1.37}, "gap_eV": {"r²SCAN+rVV10": 2.69, "HSE06-D3(BJ)": 3.52}, "dipole_e_Å": 0.03}, {"state": "the surface with 3 hfac on its In atom and 3 F fewer", "formula": "In₂₄C₁₅H₃O₆F₈₇", "other_starts_relaxed_by_dft_lie_higher_by_eV": [0.0, 0.0, 0.85, 0.91, 1.08, 1.17], "bonded_neighbours_Å": {"In22": "F86 2.05, F74 2.19, F69 2.50, O134 2.20, O106 2.20, O108 2.23, O94 2.35, O122 2.51"}, "bonds_that_tie_it_to_the_surface_Å": {"In22": [2.05, 2.19, 2.5]}, "ligands'_bonds_to_metal_atoms_Å": ["hfac: O94–In17 2.39, O94–In22 2.35, O106–In22 2.20", "hfac: O108–In22 2.23, O120–In19 2.21", "hfac: O122–In21 2.17, O122–In22 2.51, O134–In22 2.20"], "rise_from_its_starting_place_Å": 1.48, "bader_charges_e": {"In22": 2.17, "O94": -1.22, "O106": -1.2, "O108": -1.23, "O120": -1.17, "O122": -1.22, "O134": -1.21, "sum over the ligands": -2.11}, "gap_eV": {"r²SCAN+rVV10": 2.43, "HSE06-D3(BJ)": 3.25}, "band_edges_from_the_vacuum_eV": {"r²SCAN+rVV10": {"highest_filled": -7.16, "lowest_empty": -4.73}, "HSE06-D3(BJ)": {"highest_filled": -7.65, "lowest_empty": -4.41}}, "dipole_e_Å": 0.02, "positions_Å": "In17 1.90 4.57 14.79; In19 -4.56 5.57 15.33; In21 -0.33 1.23 14.35; In22 -1.29 3.84 16.41; F69 0.00 5.58 15.17; F74 -2.42 5.11 15.03; F86 -1.94 2.40 15.10; O94 0.98 4.15 16.95; C95 1.35 4.79 17.99; C96 2.76 4.47 18.54; F97 3.26 3.36 18.02; F98 2.69 4.30 19.88; F99 3.60 5.48 18.30; C100 0.64 5.75 18.68; C101 -0.60 6.25 18.28; C102 -1.11 7.48 19.05; F103 -0.14 8.37 19.27; F104 -1.57 7.07 20.25; F105 -2.10 8.08 18.40; O106 -1.38 5.80 17.40; H107 1.12 6.22 19.53; O108 -3.45 3.81 16.95; C109 -4.01 3.54 18.06; C110 -4.00 2.07 18.51; F111 -3.57 1.94 19.78; F112 -3.22 1.32 17.73; F113 -5.24 1.57 18.46; C114 -4.68 4.43 18.87; C115 -4.84 5.78 18.49; C116 -5.42 6.76 19.53; F117 -4.42 7.49 20.07; F118 -6.06 6.14 20.53; F119 -6.27 7.62 18.95; O120 -4.52 6.31 17.41; H121 -5.10 4.09 19.81; O122 -0.01 1.68 16.46; C123 0.70 1.20 17.39; C124 1.72 0.13 16.99; F125 1.78 0.03 15.65; F126 2.94 0.42 17.44; F127 1.34 -1.05 17.48; C128 0.58 1.55 18.72; C129 -0.40 2.45 19.17; C130 -0.55 2.59 20.70; F131 0.65 2.75 21.27; F132 -1.10 1.49 21.22; F133 -1.31 3.64 21.02; O134 -1.20 3.14 18.49; H135 1.22 1.07 19.45"}, {"state": "Hhfac", "formula": "C₅H₂O₂F₆", "bonded_neighbours_Å": {"H1": "O14 1.01"}, "bader_charges_e": {"H1": 0.65, "O14": -1.16}}, {"state": "HF", "formula": "HF", "bonded_neighbours_Å": {"H1": "F2 0.92"}, "bader_charges_e": {"H1": 0.72, "F2": -0.72}}, {"state": "the surface without its In atom and 3 F", "formula": "In₂₃F₆₉", "other_starts_relaxed_by_dft_lie_higher_by_eV": [0.22, 0.49, 0.71, 0.75], "bonded_neighbours_Å": {"F41": "In21 2.05, In8 2.10", "In21": "F40 1.93, F34 2.05, F41 2.05, F81 2.09, F69 2.09", "F40": "In21 1.93", "F84": "In9 2.07, In23 2.17", "F72": "In20 2.10, In17 2.14", "In23": "F59 2.07, F75 2.09, F68 2.10, F87 2.10, F74 2.15, F84 2.17", "F87": "In23 2.10, In9 2.14", "In9": "F84 2.07, F77 2.09, F82 2.10, F88 2.10, F43 2.10, F87 2.14"}, "gap_eV": {"r²SCAN+rVV10": 3.93, "HSE06-D3(BJ)": 5.39}, "dipole_e_Å": -0.36, "positions_Å": "In9 -5.19 -0.58 14.92; In21 -0.12 1.24 14.42; In23 -7.16 -3.26 14.96; F40 -0.06 1.31 16.34; F41 1.30 0.51 13.12; F72 3.00 3.24 15.85; F84 -6.94 -1.30 14.07; F87 -6.02 -2.05 16.24"}, {"state": "In(hfac)₃", "formula": "InC₁₅H₃O₆F₁₈", "bonded_neighbours_Å": {"In1": "O28 2.13, O16 2.13, O14 2.14, O30 2.14, O2 2.15, O42 2.15"}, "bader_charges_e": {"In1": 2.1, "O2": -1.2, "O14": -1.2, "O16": -1.2, "O28": -1.2, "O30": -1.2, "O42": -1.2}, "homo_lumo_gap_eV": {"r²SCAN+rVV10": 3.42, "HSE06-D3(BJ)": 4.27}, "positions_Å": "In1 10.68 10.70 10.83; O2 10.44 12.36 9.49; C3 10.12 12.26 8.27; C4 10.40 13.55 7.48; F5 11.72 13.82 7.52; F6 9.76 14.58 8.04; F7 10.03 13.47 6.20; C8 9.58 11.17 7.60; C9 9.29 9.96 8.22; C10 8.62 8.85 7.40; F11 8.39 9.21 6.13; F12 7.44 8.52 7.95; F13 9.39 7.76 7.39; O14 9.49 9.62 9.42; H15 9.35 11.28 6.55; O16 10.84 8.99 12.09; C17 10.13 8.74 13.10; C18 10.54 7.43 13.80; F19 10.44 6.41 12.95; F20 11.82 7.52 14.20; F21 9.79 7.16 14.88; C22 9.06 9.46 13.62; C23 8.60 10.65 13.06; C24 7.40 11.36 13.71; F25 7.74 12.60 14.08; F26 6.94 10.71 14.78; F27 6.40 11.45 12.82; O28 9.03 11.27 12.05; H29 8.56 9.08 14.49; O30 12.02 11.88 12.00; C31 13.19 12.23 11.66; C32 13.79 13.28 12.61; F33 15.03 13.65 12.25; F34 13.85 12.78 13.85; F35 13.02 14.37 12.64; C36 13.95 11.79 10.58; C37 13.52 10.81 9.69; C38 14.44 10.39 8.54; F39 14.69 9.08 8.59; F40 15.61 11.04 8.55; F41 13.83 10.66 7.37; O42 12.43 10.17 9.69; H43 14.92 12.22 10.43"}, {"state": "InF₃", "formula": "InF₃", "bonded_neighbours_Å": {"In1": "F4 1.92, F3 1.92, F2 1.92"}, "bader_charges_e": {"In1": 2.05, "F4": -0.68}}]}, "notes_on_the_results": {"doubts": ["In the surface with 2 hfac on its In atom and 2 F fewer the ligands come within 2.9 Å of their periodic images, so its energy is that of a crowded layer.", "In the surface with 3 hfac on its In atom and 3 F fewer the ligands come within 2.7 Å of their periodic images, so its energy is that of a crowded layer."]}, "run_times": ["r²SCAN+rVV10 relaxation in our DFT code, with the learned potential PET-MAD choosing the steps, 23 runs (92 to 135 atoms): 27 to 195 s each on 16 vCPUs (AMD EPYC, AMD EPYC 9755, Intel Xeon).", "r²SCAN+rVV10 single point in our DFT code, with a search for lower electronic states, 23 runs (92 to 135 atoms): 34 to 195 s each on 16 vCPUs (AMD EPYC, AMD EPYC 9755, Intel Xeon).", "search for low forms with the learned potential PET-MAD and D3(BJ), 9 runs (92 to 135 atoms): 1,863 to 8,799 s each on 16 vCPUs (AMD EPYC).", "search for low forms with the learned potential PET-MAD and D3(BJ) (96 atoms): 1,426 s on 32 vCPUs (AMD EPYC).", "rev-vdW-DF2 single point in our DFT code, with a search for lower electronic states, 5 runs (92 to 135 atoms): 29 to 101 s each on 16 vCPUs (AMD EPYC, AMD EPYC 9755, Intel Xeon).", "RPBE single point in our DFT code, with a search for lower electronic states, 5 runs (92 to 135 atoms): 19 to 65 s each on 16 vCPUs (AMD EPYC, AMD EPYC 9755, Intel Xeon).", "HSE06-D3(BJ) single point in our DFT code, with a search for lower electronic states, 2 runs (92 to 96 atoms): 15 s each on one H200.", "ωB97M-V single point in our DFT code, with a search for lower electronic states, 2 runs (92 to 96 atoms): 20 to 52 s each on one H200.", "HSE06-D3(BJ) single point in our DFT code, with a search for lower electronic states, 2 runs (92 to 122 atoms): 12 to 15 s each on one H100.", "ωB97M-V single point in our DFT code, with a search for lower electronic states, 2 runs (92 to 122 atoms): 25 to 35 s each on one H100.", "HSE06-D3(BJ) single point in our DFT code, with a search for lower electronic states (135 atoms): 702 s on 16 vCPUs (Intel Xeon).", "ωB97M-V single point in our DFT code, with a search for lower electronic states (135 atoms): 2,745 s on 16 vCPUs (Intel Xeon).", "search for a molecule's low forms with the learned potential OrbMol-v2, 4 runs (2 to 43 atoms): 16 to 494 s each on 8 vCPUs (AMD EPYC).", "r²SCAN+rVV10 relaxation of a molecule in our DFT code, with the learned potential OrbMol-v2 choosing the steps, 4 runs (2 to 43 atoms): 12 to 61 s each on 16 vCPUs (AMD EPYC).", "r²SCAN+rVV10 single point of a molecule in our DFT code, with a search for lower electronic states, 2 runs (15 to 43 atoms): 29 to 76 s each on 16 vCPUs (AMD EPYC).", "rev-vdW-DF2 single point of a molecule in our DFT code, with a search for lower electronic states, 2 runs (15 to 43 atoms): 20 to 46 s each on 16 vCPUs (AMD EPYC).", "RPBE single point of a molecule in our DFT code, with a search for lower electronic states, 2 runs (15 to 43 atoms): 13 to 28 s each on 16 vCPUs (AMD EPYC).", "HSE06-D3(BJ) single point of a molecule in our DFT code, with a search for lower electronic states (15 atoms): 19 s on one H200.", "ωB97M-V single point of a molecule in our DFT code, with a search for lower electronic states, 2 runs (15 to 43 atoms): 22 to 42 s each on one H200.", "r²SCAN+rVV10 single point of a molecule in our DFT code, with a search for lower electronic states, 2 runs (2 to 4 atoms): 32 to 34 s each on 8 vCPUs (AMD EPYC).", "rev-vdW-DF2 single point of a molecule in our DFT code, with a search for lower electronic states, 2 runs (2 to 4 atoms): 18 to 21 s each on 8 vCPUs (AMD EPYC).", "RPBE single point of a molecule in our DFT code, with a search for lower electronic states, 2 runs (2 to 4 atoms): 9 to 11 s each on 8 vCPUs (AMD EPYC).", "HSE06-D3(BJ) single point of a molecule in our DFT code, with a search for lower electronic states, 2 runs (2 to 4 atoms): 19 to 23 s each on 8 vCPUs (AMD EPYC).", "ωB97M-V single point of a molecule in our DFT code, with a search for lower electronic states, 2 runs (2 to 4 atoms): 58 to 66 s each on 8 vCPUs (AMD EPYC).", "HSE06-D3(BJ) single point of a molecule in our DFT code, with a search for lower electronic states (43 atoms): 21 s on one H100.", "r²SCAN+rVV10 single point of the bulk crystal in our DFT code, with a search for lower electronic states (8 atoms): 4 s on 16 vCPUs (AMD EPYC).", "rev-vdW-DF2 single point of the bulk crystal in our DFT code, with a search for lower electronic states (8 atoms): 5 s on 16 vCPUs (AMD EPYC).", "RPBE single point of the bulk crystal in our DFT code, with a search for lower electronic states (8 atoms): 4 s on 16 vCPUs (AMD EPYC).", "HSE06-D3(BJ) single point of the bulk crystal in our DFT code, with a search for lower electronic states (8 atoms): 83 s on 16 vCPUs (AMD EPYC).", "ωB97M-V single point of the bulk crystal in our DFT code, with a search for lower electronic states (8 atoms): 22 s on one H200."]}